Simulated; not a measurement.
{"formula": "C8H22CeCl3O3", "space_group": "P-1", "property": "magnetic ground state among collinear orders", "method": {"name": "r²SCAN+rVV10", "program": "dft", "known_error": "On compounds of Ce, Yb and the actinides in our tests, it told rightly whether a magnet has a net moment or is an antiferromagnet in 29 of 41, and gave moments to 30 of 43 that have no magnetic order."}, "notes": ["The moments are spins alone, and a site's is that within a sphere whose radius is about 0.4 of its atom's shortest bond.", "r²SCAN leaves the 4f electron of trivalent Ce at the Fermi level, which can make an insulator a metal. A partly filled 4f shell has several states in r²SCAN, and a calculation can end in one that is up to 0.1 eV per atom above the lowest.", "The moment on Ce is the spin alone, without the orbital moment, which opposes the spin and is usually larger."], "caution": "Some of these results are doubtful; see the notes after them.", "structure": {"cell": {"a": 5.624, "b": 11.242, "c": 12.896, "alpha": 70.88, "beta": 79.65, "gamma": 78.41}, "sites": [["Ce", "2i", 0.1793, 0.1608, 0.0293], ["H", "2i", 0.0173, 0.3194, 0.6518], ["H", "2i", -0.0039, 0.6005, 0.2501], ["H", "2i", 0.0959, 0.8289, 0.5526], ["H", "2i", 0.069, 0.2564, 0.2536], ["H", "2i", 0.0524, 0.5547, 0.5634], ["H", "2i", 0.0994, 0.0787, 0.5474], ["H", "2i", 0.1158, 0.2417, 0.4851], ["H", "2i", 0.1849, 0.1149, 0.8081], ["H", "2i", 0.2465, 0.036, 0.3671], ["H", "2i", 0.2848, 0.3822, 0.3281], ["H", "2i", 0.2665, 0.4375, 0.9487], ["H", "2i", 0.323, 0.529, 0.6236], ["H", "2i", 0.3448, 0.4181, 0.1824], ["H", "2i", 0.3123, 0.4573, 0.5217], ["H", "2i", 0.3458, 0.8571, 0.2987], ["H", "2i", 0.4402, 0.3227, 0.7684], ["H", "2i", 0.4101, 0.1573, 0.6255], ["H", "2i", 0.4077, 0.7201, 0.4118], ["H", "2i", 0.4635, 0.1065, 0.4005], ["H", "2i", 0.5246, 0.3576, 0.9621], ["H", "2i", 0.4329, 0.6828, 0.7335], ["H", "2i", 0.5499, 0.144, 0.1875], ["C", "2i", 0.124, 0.3685, 0.6837], ["C", "2i", 0.0893, 0.1556, 0.4696], ["C", "2i", 0.2076, 0.4835, 0.593], ["C", "2i", 0.2611, 0.228, 0.2681], ["C", "2i", 0.2777, 0.1236, 0.3782], ["C", "2i", 0.3371, 0.2741, 0.735], ["C", "2i", 0.371, 0.3436, 0.2606], ["C", "2i", 0.508, 0.2094, 0.6579], ["O", "2i", 0.2397, 0.1789, 0.8315], ["O", "2i", 0.3656, 0.3587, 0.9402], ["O", "2i", 0.3773, 0.1779, 0.1775], ["Cl", "2i", 0.1027, 0.9575, 0.7711], ["Cl", "2i", 0.1721, 0.6295, 0.9717], ["Cl", "2i", 0.2813, 0.8983, 0.0323]], "relaxed_in": "r²SCAN+rVV10", "starting_structure": "a measured one from the Crystallography Open Database"}, "values": {"magnetic_order": "ferromagnetic", "kind_of_order_is_decided_in_this_method": false, "net_moment_μB_per_formula_unit": 1.0, "magnetisation_T": 0.031, "site_moments_μB": {"Ce": 0.96}, "list_of_orders": [{"order": "spins opposed in none of the Ce–Ce pairs at 4.71 Å, none at 4.79 Å, none at 5.62 Å, all at 7.31 Å and none at 11.40 Å", "energy_meV_per_magnetic_atom": -21}, {"order": "spins opposed in all of the Ce–Ce pairs at 4.71 Å, all at 4.79 Å, none at 5.62 Å, none at 7.31 Å and none at 11.40 Å", "energy_meV_per_magnetic_atom": -21}, {"order": "spins opposed in none of the Ce–Ce pairs at 4.71 Å, none at 4.79 Å, none at 5.62 Å, all at 7.31 Å and all at 11.40 Å", "energy_meV_per_magnetic_atom": -21}, {"order": "spins opposed in all of the Ce–Ce pairs at 4.71 Å, all at 4.79 Å, none at 5.62 Å, all at 7.31 Å and none at 11.40 Å", "energy_meV_per_magnetic_atom": -2.2}, {"order": "parallel spins", "energy_meV_per_magnetic_atom": 0}]}, "ground_state": {"method": "r²SCAN+rVV10", "program": "dft", "energy_above_hull_meV_per_atom": 51}, "notes_on_the_results": {"notes": ["By their coarse meshes of k-points, the list's energies can be several meV off.", "Its volume ends 5% smaller than in the measured structure from which it began. The calculation leaves out thermal and zero-point expansion.", "The magnetic order is undecided, since the lowest states are too close to rank with confidence. One of them has opposed spins and no net moment, and the values are for another.", "This is the lowest state found from 17 collinear starts. The list's distances and energies, per Ce, are from rougher runs with fewer k-points, on the structure relaxed from parallel spins. With the full k-points, and relaxed only where that promised a gain, the best other state lies within 0.1 meV per Ce of it. The list leaves out further states, from −1.7 up.", "The rougher runs and the final ones disagree by far more than their k-points explain, so they probably reached different fillings of the orbitals. So the differences from parallel spins in the list aren't couplings of the spins, and the order is in doubt.", "Beside the open 4f shell of trivalent Ce, the gap in r²SCAN+rVV10 usually opens at the 4f levels, and one of this size was typically a third of HSE06's in our tests."]}}